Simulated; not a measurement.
{"formula": "CsCoScCl6", "space_group": "C2", "property": "refractive index and optical absorption", "method": {"name": "r²SCAN+U+rVV10 by independent particles, moved to HSE06's gap, without excitons, local fields, phonons or spin–orbit coupling", "program": "dft", "known_error": "We have no test on magnets, and in our tests on 54 other crystals with direct gaps over 1.2 eV, it missed the refractive index measured below the gap by 3% on average."}, "notes": ["In a magnet one shift for all transitions is crude, and those within an ion's own shell, which colour many such crystals, are missing.", "The onsets share the error of HSE06's gap. In our tests on 44 magnetic insulators of 3d metals, HSE06 missed the measured gap, mostly an edge of absorption, by 0.7 eV on average, and was usually too wide.", "The remaining notes are on the crystal's structure and ground state.", "The crystal's structure is within 0.1 Å of space group P312.", "In our tests on five chlorides and bromides, the gap in r²SCAN with a U was up to 1.5 eV too narrow.", "r²SCAN+U+rVV10 can choose the wrong magnetic order, or give one to a crystal that really has none.", "With a U, an order of the d orbitals can distort a crystal far more than it really does."], "caution": "Some of these results are doubtful; see the notes after them.", "values": {"refractive_index_at_long_wavelengths": 1.7, "electronic_permittivity": 2.88, "refractive_index_at_589_nm": 1.73, "refractive_index_at_589_nm_by_polarisation": {"along c": 1.72, "nearly perpendicular to the bc plane": 1.73, "at 3° from b": 1.73}, "birefringence_at_long_wavelengths": 0.012, "birefringence_at_589_nm": 0.015, "abbe_number": 33, "onset_of_direct_absorption_at_1_per_μm_eV": 4.63, "onset_above_band_gap_eV": 0.16, "onset_of_direct_absorption_at_10_per_μm_eV": 5.32, "direct_absorption_at_589_nm_per_μm": 0, "efficiency_of_an_ideal_solar_cell_0.5_μm_thick_by_direct_absorption_percent": 0.0}, "structure": {"cell": {"a": 6.375, "b": 11.08, "c": 7.79, "beta": 90.03}, "sites": [["Cs", "2a", 0, 0, 0], ["Co", "2b", 0, 0.6668, 0.5], ["Sc", "2b", 0, 0.334, 0.5], ["Cl", "4c", 0.1259, 0.5024, 0.6845], ["Cl", "4c", 0.1795, 0.8156, 0.6806], ["Cl", "4c", 0.1864, 0.1835, 0.682]], "relaxed_in": "r²SCAN+U+rVV10 (U = 2.3 eV on Co)", "starting_structure": "a calculated one from the Alexandria database"}, "ground_state": {"method": "r²SCAN+U+rVV10", "program": "dft", "energy_above_hull_meV_per_atom": 45, "magnetic_order": "ferromagnetic", "kind_of_order_is_decided_in_this_method": false}, "notes_on_the_results": {"notes": ["Every transition is moved up by 1.05 eV, which makes the least direct gap 4.60 eV, as in HSE06. The band gap in HSE06 is 4.48 eV, and without a phonon or the flip of a spin nothing is absorbed between the two.", "The transition across r²SCAN+U+rVV10's least direct gap, at Γ, is weak: its Kane energy 2|p|²/m is 0.03 eV, as a mean over polarisations. The first transition at that point whose mean Kane energy is 1 eV or more lies 1.30 eV higher.", "Some polarisation reaches 1 per μm at 4.61 eV, but from 4.81 to 5.03 eV none does, and only at 5.14 eV do they all. The first polarisation lies at 10° from a and the last at 13° from c, 67° apart. In between, the strongest absorption falls back to 0.04 per μm, at 5.00 eV.", "Up to 12 eV, the mean ε₂, smoothed by 0.1 eV, has 5 peaks, of which the lowest in energy and the most prominent are 2.6 at 6.1 eV, 2.9 at 7.8 eV, 2.5 at 9.5 eV and 2.8 at 11.0 eV.", "A weaker band lies below the main absorption, and the onset at 1 per μm may be either's.", "The remaining notes are on the crystal's structure and ground state.", "The crystal's relaxation began in space group P312 with 9 atoms in the primitive cell, and didn't keep that symmetry.", "The magnetic order is undecided, since the lowest states are too close to rank with confidence."]}, "run_times": {"this_property": ["HSE06 single point with band energies (9 atoms, 3×3×3 k-mesh, bands at 6 k-points, spin-polarised): 47 s on 16 vCPUs (Intel Xeon).", "r²SCAN+U+rVV10 single point with independent-particle optics (9 atoms, 180 k-points, 100 bands, k·p interpolation between the k-points, spin-polarised): 2.0 min on 16 vCPUs (Intel Xeon).", "r²SCAN+U+rVV10 single point with independent-particle optics (9 atoms, 180 k-points, 1 k-point for the optics, 34 empty bands, spin-polarised): 2.8 min on 16 vCPUs (Intel Xeon).", "Together these used 90 vCPU-minutes."]}}